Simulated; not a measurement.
{"series": "Cu adatoms on Cu(100), with a quarter monolayer of an adsorbate", "what_changes": "the adsorbate", "about": "These values are gathered from the members' own records, and the series may have further members that aren't given here. A pair of members is compared in the methods that have both. The methods disagree on it if two put it in opposite orders, each by more than any stated margin, and it's otherwise too close to tell if one is within that margin. Signs are counted likewise. A percentage is null where the mean size is within the margin. Agreement between methods doesn't show that they're right.", "quantities": [{"quantity": "barrier for hopping, in the easiest direction, in eV", "methods_and_checks": [{"for": ["none"], "about": "Plane-wave PAW in the DFT code. Sites and paths were searched on a learned potential that was corrected to each member's first method, and were converged in every semilocal one, while any hybrid's values are single points. A barrier for hopping is the highest saddle on the lowest route that was found from the adatom's lowest site to a copy of it, less that site's energy. On flat faces, mostly of metals, r²SCAN+rVV10's barriers have a median error of 26% against 87 measurements, which misses our mark of 20%."}, {"for": ["N", "O", "S", "Cl", "I"], "about": "Plane-wave PAW in the DFT code. Sites and paths were searched on a learned potential that was corrected to each member's first method, and were converged in every semilocal one, while any hybrid's values are single points. A barrier for hopping is the highest saddle on the lowest route that was found from the adatom's lowest site to a copy of it, less that site's energy. On flat faces, mostly of metals, r²SCAN+rVV10's barriers have a median error of 26% against 87 measurements, which misses our mark of 20%. No strained, capped, alloyed or partly covered metal was among them."}], "members": [{"member": "none", "r²SCAN+rVV10": 0.624, "PBEsol": 0.63, "RPBE": 0.514}, {"member": "N", "r²SCAN+rVV10": 0.778, "PBEsol": 0.796, "RPBE": 0.692}, {"member": "O", "r²SCAN+rVV10": 0.775, "PBEsol": 0.784, "RPBE": 0.669}, {"member": "S", "r²SCAN+rVV10": 0.808, "PBEsol": 0.822, "RPBE": 0.699}, {"member": "Cl", "r²SCAN+rVV10": 0.35, "PBEsol": 0.286, "RPBE": 0.35}, {"member": "I", "r²SCAN+rVV10": 0.483, "PBEsol": 0.5, "RPBE": 0.403}], "agreement": {"margin": 0.02, "all methods": {"on_each_member's_sign": {"agree": 6, "disagree": 0}, "on_each_pair's_order": {"agree": 13, "disagree": 0, "too_close_to_tell": 2}}, "PBEsol against r²SCAN+rVV10": {"on_each_member's_sign": {"agree": 6, "disagree": 0}, "on_each_pair's_order": {"agree": 14, "disagree": 0, "too_close_to_tell": 1}, "mean_difference": 0.0, "mean_absolute_difference_as_percent_of_the_mean_size": 3.4, "mean_absolute_difference_in_changes_between_members_as_percent_of_their_mean_size": 13.5}, "RPBE against r²SCAN+rVV10": {"on_each_member's_sign": {"agree": 6, "disagree": 0}, "on_each_pair's_order": {"agree": 13, "disagree": 0, "too_close_to_tell": 2}, "mean_difference": -0.0818, "mean_absolute_difference_as_percent_of_the_mean_size": 12.9, "mean_absolute_difference_in_changes_between_members_as_percent_of_their_mean_size": 19.8}}}, {"quantity": "adsorption energy, in eV", "methods_and_checks": ["Plane-wave PAW in the DFT code. Sites and paths were searched on a learned potential that was corrected to each member's first method, and were converged in every semilocal one, while any hybrid's values are single points. An adsorption energy is from the clean slab and the free atom, and is negative where the atom binds. Against 26 measured adsorption energies of metal atoms, nearly all on metals, r²SCAN+rVV10's median error is 26% (0.53 eV; always guessing the measured median gives 15%), and it binds too strongly in 21. That misses our mark of 10%."], "members": [{"member": "none", "r²SCAN+rVV10": -3.412, "PBEsol": -3.362, "RPBE": -2.49}, {"member": "N", "r²SCAN+rVV10": -3.102, "PBEsol": -3.058, "RPBE": -2.259}, {"member": "O", "r²SCAN+rVV10": -3.093, "PBEsol": -3.039, "RPBE": -2.216}, {"member": "S", "r²SCAN+rVV10": -3.517, "PBEsol": -3.442, "RPBE": -2.464}, {"member": "Cl", "r²SCAN+rVV10": -3.355, "PBEsol": -3.282, "RPBE": -2.651}, {"member": "I", "r²SCAN+rVV10": -3.409, "PBEsol": -3.378, "RPBE": -2.45}], "agreement": {"margin": 0.02, "all methods": {"on_each_member's_sign": {"agree": 6, "disagree": 0}, "on_each_pair's_order": {"agree": 8, "disagree": 4, "too_close_to_tell": 3}}, "PBEsol against r²SCAN+rVV10": {"on_each_member's_sign": {"agree": 6, "disagree": 0}, "on_each_pair's_order": {"agree": 13, "disagree": 0, "too_close_to_tell": 2}, "mean_difference": 0.0545, "mean_absolute_difference_as_percent_of_the_mean_size": 1.6, "mean_absolute_difference_in_changes_between_members_as_percent_of_their_mean_size": 10.0}, "RPBE against r²SCAN+rVV10": {"on_each_member's_sign": {"agree": 6, "disagree": 0}, "on_each_pair's_order": {"agree": 8, "disagree": 4, "too_close_to_tell": 3}, "mean_difference": 0.893, "mean_absolute_difference_as_percent_of_the_mean_size": 26.9, "mean_absolute_difference_in_changes_between_members_as_percent_of_their_mean_size": 68.9}}}]}